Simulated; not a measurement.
{"formula": "La2Ir4ZnP3", "space_group": "P-4m2", "property": "Mössbauer parameters", "of": {"nucleus": "193Ir"}, "method": {"name": "r²SCAN", "program": "dft", "known_error": "These runs use's own PAW data, which differ from the ground state's."}, "notes": ["Spin–orbit coupling is left out, which can move the gradients at and beside Ir. In our tests it moved some heavy elements' by next to nothing, and Bi's in Bi₂Se₃ by over half."], "values": {"sites": {"Ir1": {"isomer_shift_mm_per_s": -0.91, "quadrupole_splitting_mm_per_s": -2.7, "Vzz_1e21_V_per_m2": -17.5, "asymmetry": 0, "Vzz_axis": "along c"}, "Ir2": {"isomer_shift_mm_per_s": -0.89, "quadrupole_splitting_mm_per_s": -2.05, "Vzz_1e21_V_per_m2": -13.3, "asymmetry": 0, "Vzz_axis": "along c"}, "Ir3": {"isomer_shift_mm_per_s": 0.6, "quadrupole_splitting_mm_per_s": 4.46, "Vzz_1e21_V_per_m2": 28.9, "asymmetry": 0.11, "Vzz_axis": "at right angles to c"}}, "mean_isomer_shift_mm_per_s": -0.15}, "structure": {"cell": {"a": 4.143, "c": 10.003}, "sites": [["La", "2g", 0, 0.5, 0.2548], ["Ir", "1a", 0, 0, 0], ["Ir", "1b", 0.5, 0.5, 0], ["Ir", "2g", 0, 0.5, 0.6333], ["Zn", "1c", 0.5, 0.5, 0.5], ["P", "1d", 0, 0, 0.5], ["P", "2g", 0, 0.5, 0.8657]], "relaxed_in": "r²SCAN", "starting_structure": "a calculated one from the Alexandria database"}, "ground_state": {"method": "r²SCAN", "program": "dft", "energy_above_hull_meV_per_atom": 56, "magnetic_order": "none"}, "notes_on_the_results": {"notes": ["The parameters are for atoms at rest. Velocities are for the γ ray of 73 keV. The splitting has the sign of eQVzz, for the ground level's tabulated quadrupole moment Q of +751 mb (Stone, IAEA, INDC(NDS)-0833, 2021). A site's number counts its element's sites in the structure's order.", "By Löwdin's projections in the DFT code, Ir1's d orbitals hold 8.04 electrons, and dxy + dx²−y² − (dxz + dyz)/2 − dz² is −0.23, with z along the axis of Vzz; Ir2's d orbitals hold 8.03 electrons, and dxy + dx²−y² − (dxz + dyz)/2 − dz² is −0.16, with z along the axis of Vzz; Ir3's d orbitals hold 8.22 electrons, and dxy + dx²−y² − (dxz + dyz)/2 − dz² is −0.11, with z along the axis of Vzz. These counts move charge from anions to cations, so they compare only between sites with like neighbours, and to about 0.03 electron. A positive imbalance makes Vzz more positive, but uneven p orbitals, which aren't counted, often outweigh it.", "The isomer shift is against Ir metal, from the density at the nucleus by a straight line that is fitted to the measured shifts of 7 sites. So few sites make the known error itself unsure, and five of them are complex ions, which we calculated in salts of our own choice."]}, "run_times": {"this_property": ["r²SCAN single point with electric field gradients (10 atoms, 2,312 k-points): 87 s on 4 vCPUs (Intel Xeon).", "r²SCAN single point with electric field gradients on a coarser k-mesh as a check (10 atoms, 1,152 k-points): 57 s on 4 vCPUs (Intel Xeon).", "r²SCAN single point (10 atoms, 576 k-points): 40 s on 4 vCPUs (AMD EPYC).", "Together these used 12 vCPU-minutes."]}}